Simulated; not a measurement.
{"title": "Solution and diffusion of F in amorphous W₂C", "host": "amorphous W₂C", "guest": "F", "method": "Plane-wave PAW DFT in VASP 6.6.1, as means over periodic cells of 100 to 120 atoms that learned potentials quenched. The learned potential PET-MAD-S 1.6 mapped the guest's sites and hops. r²SCAN chose among them, and relaxed the lowest site and the highest saddle. PBEsol and RPBE are single points on those structures, scaled to their own volumes of the host, and may themselves prefer others. The searches, relaxations and vibrations used 400 eV, the k-point (¼, ¼, ¼), Gaussian smearing of 0.15 eV and, for most elements, cheaper PAW files. The final single points used 500 eV, a shifted 2×2×2 mesh and smearing of 0.1 eV, extrapolated to none, with the files C_GW_new, F_GW_new, W_sv. Atoms were moved without spin. r²SCAN's final run was repeated from starting moments for the glass alone, and for another structure if that or a rough test of its own gained over 0.01 eV. The lower counts, and the other methods have no spin. r²SCAN favours moments, so a few μB in a cell needn't mean that the real glass is magnetic. The potential's own forces on the glass alone were subtracted from it, and we added weak springs against the glass's rearrangements, which it puts too low. Sites and tops were ranked by DFT's single points, less the potential's estimate of their further relaxation, and it also chose the steps of DFT's relaxations. The highest saddle was converged on DFT's forces, has a negative curvature along its mode, and was relaxed to both sides. The energies of the other sites and tops are r²SCAN's single points at structures that the potential relaxed, and so are too high, and can lie over the converged saddle. The chain's neighbours and jumps are all the potential's, and its sample of places is spread evenly over the potential's ranking.", "lab_check": "This sort of case hasn't been checked against measurements. For H in metallic glasses, the same calculation mostly gave barriers that were too high, by 30 to 80%, and too low a D.", "known_errors": "Six cells with H, O or F were repeated in r²SCAN in four ways: on a 3×3×3 mesh, at 600 eV with more exact PAW files, relaxed on the final settings, and in a second program (our DFT code). The activation energy of diffusion moved by at most 0.08 eV or 6%, and the solution energy by at most 0.03 eV or 14% for H, and 0.11 eV or 3% for O and F. The search can err by more. A harder map, from another seed, changed neither energy in three cells with H. In six with O or F it left the solution energy alone, and changed the activation energy by −7 to +3%, or once by −13% through a fall of the glass's own. In three with Cl it moved the solution energy by −0.9 to +0.2 eV (up to 70%), and the activation energy by −8 to +39%. Relaxing four more sites in DFT gave a lower total energy in 2 of 12 cells with O or F, by 8 and 24% of the activation energy, perhaps through falls of the glass's own. No other guest had these tests. They came before a further search, with the guest in each host atom's place, which a cell names if it had it. Between the cells of one glass, the activation energy of diffusion has a standard deviation of about 15%. The solution energy's is 0.06 eV for H in alloys and 0.2 eV in nitrides and carbides (of a typical 0.4 eV), 0.2 to 0.3 eV for N, O and F (about 10%), 0.3 to 0.4 eV for B, C and Cl (35 to 50%), and 0.2, 0.45 and 0.7 eV for He, S and Ar (about 20%). Br's is 0.7 eV, as large as its typical value. A smaller difference between two hosts may be chance.", "the_host": {"cells": "3 periodic cells with no surface, chosen from four or five for a low energy and no strong Bragg peak, though so small a cell can be partly ordered or demixed. Learned potentials quenched them from the melt (NEP89, under 1 GPa, at about 200 and 800 K/ps). The learned PET-MAD-S 1.6 annealed each briefly and kept whichever of 510 or more local disturbances, swaps of unlike atoms among them, lowered it, and r²SCAN relaxed it to about zero stress, in our DFT code, which also gave its density and modulus. Such a glass can still settle further, and a deposited film can be more porous, less pure or crystalline.", "atoms_in_a_cell": {"C": 36, "W": 72}, "density_g_cm3": 16.52, "rough_bulk_modulus_GPa": 310.0}, "definitions": "The guest is one added, neutral atom in a cell of fixed size. No atom is taken out, so a slow reaction with the film could end lower. Its solution energy is that of the lowest site found, over the glass and one atom's share of F₂ gas, in the same method. The activation energy of permeation is that of the highest saddle on the lowest chain of hops found that repeats without end, in whichever direction is easiest, from the same zero, and can be negative. That of diffusion is the difference of the two. Both are for a dilute guest that has found the lowest site, with no pores, surfaces or other guests, and none of the three includes vibrations. A chain restores the glass once in each period, so any easier way that leaves it changed, as by trading places with its atoms, is missed. Sites at which the potential shows that the glass has had a fall of its own aren't used. Where DFT still finds that the glass's moves at the site or the saddle lower it without the guest, that energy counts from the lower glass. The guest's own damage can hide such a fall, and none is taken out of the total energies of the chain and the other places. Vibrations are the guest's own, harmonic, with the host held, and at the saddle the two highest count. All three can be real there, since the unstable mode also moves the host. A zero-point term is to be added to its energy. D can be off by several orders of magnitude, and by most when cold. It's the chain's mean squared jump times the quantum harmonic rate from the lowest site over the highest saddle, with no tunnelling, no other sites filled and no other saddles. Its mean over the cells is geometric. A partial volume comes from the rise in pressure and the host's rough bulk modulus, and so does the estimated change at a relaxed volume, which isn't included in any value. Neighbours are at most 15% farther than the nearest atom, or 28% once each distance is divided by the sum of the two covalent radii. atoms_near gives the x, y and z from the guest, in Å, of the atoms within 3.4 Å. Charges are Bader's.", "means_over_the_cells": {"solution_energy_eV": {"r²SCAN": -2.09, "PBEsol": -1.77, "RPBE": -1.43}, "activation_energy_of_permeation_eV": {"PBEsol": 0.99, "RPBE": 1.26}, "activation_energy_of_diffusion_eV": {"r²SCAN": 2.81, "PBEsol": 2.76, "RPBE": 2.69}, "zero-point_terms_eV": {"r²SCAN": {"solution_energy": 0.03, "activation_energy_of_permeation": 0.03, "activation_energy_of_diffusion": 0.0}}, "log10_of_D_in_m²_per_s": {"25 °C": {"r²SCAN": -54.6, "PBEsol": -53.7, "RPBE": -52.6, "spread": 2.0}, "100 °C": {"r²SCAN": -45.0, "PBEsol": -44.3, "RPBE": -43.4, "spread": 1.6}, "400 °C": {"r²SCAN": -28.0, "PBEsol": -27.6, "RPBE": -27.1, "spread": 0.9}}, "log10_of_the_ideal_gas's_pressure_in_bar_that_half_fills_the_lowest_site": {"25 °C": {"r²SCAN": -61.6, "PBEsol": -50.6, "RPBE": -39.2, "spread": 22.4}, "100 °C": {"r²SCAN": -47.5, "PBEsol": -38.7, "RPBE": -29.6, "spread": 17.9}, "400 °C": {"r²SCAN": -22.6, "PBEsol": -17.7, "RPBE": -12.7, "spread": 9.9}}}, "methods_agree_on_the_sign_of": {"solution_energy": true, "activation_energy_of_permeation": true}, "methods'_spread_as_a_%_of_the_activation_energy_of_diffusion": 4, "by_cell": {"cell 1": {"search": "On the potential, 220 starts, 100 shakes of the lower sites and 369 rough paths gave sites at 108 places over 1 Å apart, and 42 saddles. No saddles were found to join 5 of the paths that were refined, which count by their highest points. Of its 156 minima, 13 weren't used, as the glass there had made a move that, on the potential, also lowers it without the guest. In its further search for the lowest site, 1091 starts had the guest in a host atom's place, and that atom in a hole beside it.", "solution_energy_eV": {"r²SCAN": -2.31, "PBEsol": -2.04, "RPBE": -1.63}, "activation_energy_of_permeation_eV": {"PBEsol": 1.15, "RPBE": 1.39}, "activation_energy_of_diffusion_eV": {"r²SCAN": 3.15, "PBEsol": 3.19, "RPBE": 3.02}, "r²SCAN": {"lowest_site": {"neighbours_Å": "W 2.22, W 2.22, W 2.31, W 2.49", "charge_e": -0.79, "cell's_moment_μB": {"with_the_guest": 0.0, "glass_alone": 0.0}, "wavenumbers_per_cm": "241, 315, 352", "partial_volume_Å³": 5.7, "estimated_change_at_a_relaxed_volume_eV": -0.07, "host's_largest_move_Å": "W 1.54", "without_the_guest": "the glass relaxes to another state, at -0.44 eV on the searches' settings, and with only some of those moves to one at -0.93", "atoms_near": "W -0.58 -2.14 0.11; W 1.48 -0.88 1.40; W 0.91 1.84 -1.07; W -2.37 0.76 0.20; C 0.44 -1.85 -1.74; C 0.55 0.76 2.41; C -2.32 -1.17 -0.63; C -1.25 2.40 -0.44; C -0.08 0.74 -2.75; W -0.35 2.69 1.37; W 1.64 -0.34 -2.72; W 3.17 0.58 -0.38; C -2.49 -0.05 2.10; W 2.22 -2.34 -0.80; W -0.75 -0.69 3.16"}, "highest_saddle": {"neighbours_Å": "W 1.98, W 2.07, W 2.11", "charge_e": -0.81, "cell's_moment_μB": {"with_the_guest": 0.0, "glass_alone": 0.0}, "wavenumbers_per_cm": "80i, 444, 623", "partial_volume_Å³": 12.5, "estimated_change_at_a_relaxed_volume_eV": -0.2, "host's_largest_move_Å": "W 0.51", "without_the_guest": "the glass relaxes back", "atoms_near": "W -1.50 -1.29 -0.05; W 1.71 -0.08 -1.17; W 0.37 1.31 1.61; C 1.62 1.78 -0.07; W -0.24 2.49 -0.94; W -2.38 1.74 0.54; C 2.90 -0.97 0.19; W 1.60 -2.46 1.04; C -0.96 1.50 -2.59; W -1.99 -0.18 2.51; W -1.04 -0.66 -3.03; C -3.27 -0.21 0.72; W -0.16 -3.12 -1.27; W 0.69 -1.05 3.13"}, "total_energies_over_the_lowest_site's_on_the_searches'_settings_eV": {"an_even_sample_of_the_places": [["1 C, 4 W", 2.16], ["1 C, 3 W", 2.64], ["4 W", 3.05], ["3 W", 3.12], ["5 W", 3.0], ["3 C, 4 W", 3.66], ["5 W", 3.87], ["4 W", 4.08], ["4 W", 4.47], ["4 W", 4.85]], "one_period_of_the_chain": [{"from": "1 C, 4 W", "site_eV": 2.67, "jump_Å": 2.5, "through": "3 W", "converged_saddle_eV": 3.62}, {"from": "5 W", "site_eV": 3.5, "jump_Å": 1.3, "through": "1 C, 5 W", "top_eV": 3.63}, {"from": "1 C, 4 W", "site_eV": 3.09, "jump_Å": 0.5, "through": "1 C, 4 W", "rough_path's_top_eV": 3.13}, {"from": "4 W", "site_eV": 3.14, "jump_Å": 0.8, "through": "4 W", "top_eV": 3.24}, {"from": "3 W", "site_eV": 3.16, "jump_Å": 2.4, "through": "2 W", "top_eV": 3.6}, {"from": "1 C, 4 W", "site_eV": 3.01, "jump_Å": 1.2, "through": "4 W", "top_eV": 3.03}, {"from": "4 W", "site_eV": 2.66, "jump_Å": 1.0, "through": "5 W", "top_eV": 3.63}, {"from": "1 C, 4 W", "site_eV": 3.54, "jump_Å": 1.7, "through": "1 C, 3 W", "top_eV": 3.79}, {"from": "2 C, 4 W", "site_eV": 2.97, "jump_Å": 2.3, "through": "3 C, 5 W", "converged_saddle_eV": 3.6}, {"from": "3 W", "site_eV": 2.98, "jump_Å": 1.2, "through": "5 W", "top_eV": 3.3}, {"from": "5 W", "site_eV": 2.84, "jump_Å": 1.4, "through": "1 C, 5 W", "top_eV": 3.03}]}}}, "cell 2": {"search": "On the potential, 220 starts, 100 shakes of the lower sites and 722 rough paths gave sites at 114 places over 1 Å apart, and 29 saddles. No saddles were found to join 14 of the paths that were refined, which count by their highest points. Of its 203 minima, 3 weren't used, as the glass there had made a move that, on the potential, also lowers it without the guest. In its further search for the lowest site, 1075 starts had the guest in a host atom's place, and that atom in a hole beside it.", "solution_energy_eV": {"r²SCAN": -1.85, "PBEsol": -1.49, "RPBE": -1.15}, "activation_energy_of_permeation_eV": {"r²SCAN": 0.57, "PBEsol": 0.78, "RPBE": 1.1}, "activation_energy_of_diffusion_eV": {"r²SCAN": 2.42, "PBEsol": 2.27, "RPBE": 2.25}, "r²SCAN": {"lowest_site": {"neighbours_Å": "W 2.21, W 2.25, W 2.39, C 2.50, W 2.62, W 2.79", "charge_e": -0.81, "cell's_moment_μB": {"with_the_guest": 0.0, "glass_alone": 0.0}, "wavenumbers_per_cm": "177, 296, 341", "partial_volume_Å³": 8.7, "estimated_change_at_a_relaxed_volume_eV": -0.12, "host's_largest_move_Å": "C 2.18", "without_the_guest": "the glass relaxes to another state, at +0.10 eV on the searches' settings", "atoms_near": "W -2.21 -0.09 -0.02; W 0.73 0.09 2.13; W 0.33 1.31 -1.97; C -1.50 0.55 1.92; W -0.85 -1.50 -1.98; C 0.95 -0.70 -2.41; C 2.20 -1.11 1.10; W 2.72 0.61 0.04; C 1.66 1.89 1.28; W -0.98 2.52 1.15; W 1.94 -2.05 -0.91; C -0.51 2.83 -0.80; C -2.16 -2.20 -0.44; W -1.59 -1.65 2.39; C 2.32 1.84 -1.66"}, "highest_saddle": {"neighbours_Å": "W 2.13, W 2.18, W 2.24, C 2.26, C 2.40, W 2.48, W 2.65, W 2.72", "charge_e": -0.81, "cell's_moment_μB": {"with_the_guest": 0.0, "glass_alone": 0.0}, "wavenumbers_per_cm": "144i, 299, 450", "partial_volume_Å³": 9.0, "estimated_change_at_a_relaxed_volume_eV": -0.12, "host's_largest_move_Å": "W 0.28", "without_the_guest": "the glass relaxes back", "atoms_near": "W 1.62 1.12 -0.81; W 0.54 0.55 2.04; W -0.82 -1.68 -1.24; C 0.24 -0.16 -2.24; C -1.29 1.41 1.45; W -2.07 -0.55 1.26; W -1.55 1.22 -1.77; W 2.33 -1.36 0.29; W 0.02 -2.48 1.30; C 1.84 1.85 1.15; C 0.11 2.46 -1.46"}, "total_energies_over_the_lowest_site's_on_the_searches'_settings_eV": {"an_even_sample_of_the_places": [["2 C, 3 W", 1.13], ["4 W", 1.88], ["5 W", 2.32], ["3 W", 2.54], ["3 W", 2.69], ["4 W", 2.92], ["4 W", 3.33], ["1 C, 3 W", 3.84], ["4 W", 4.43], ["2 C, 4 W", 4.82]], "one_period_of_the_chain": [{"from": "2 C, 5 W", "site_eV": 2.75, "jump_Å": 1.3, "through": "2 C, 6 W", "converged_saddle_eV": 2.84}, {"from": "1 C, 5 W", "site_eV": 2.26, "jump_Å": 1.9, "through": "3 W", "top_eV": 2.95}, {"from": "5 W", "site_eV": 2.02, "jump_Å": 1.1, "through": "5 W", "rough_path's_top_eV": 2.31}, {"from": "5 W", "site_eV": 2.32, "jump_Å": 3.5, "through": "3 W", "top_eV": 2.44}, {"from": "4 W", "site_eV": 0.81, "jump_Å": 2.6, "through": "5 W", "top_eV": 2.56}, {"from": "5 W", "site_eV": 2.34, "jump_Å": 0.7, "through": "1 C, 5 W", "top_eV": 2.68}, {"from": "1 C, 5 W", "site_eV": 2.68, "jump_Å": 1.8, "through": "4 W", "top_eV": 2.53}, {"from": "3 W", "site_eV": 1.0, "jump_Å": 0.5, "through": "1 C, 3 W", "top_eV": 1.22}, {"from": "1 C, 3 W", "site_eV": 1.37, "jump_Å": 1.3, "through": "2 C, 4 W", "top_eV": 1.57}, {"from": "2 C, 3 W", "site_eV": 1.13, "jump_Å": 1.9, "through": "2 C, 5 W", "top_eV": 2.7}]}}}, "cell 3": {"search": "On the potential, 220 starts, 100 shakes of the lower sites and 641 rough paths gave sites at 105 places over 1 Å apart, and 79 saddles. No saddles were found to join 27 of the paths that were refined, which count by their highest points. In its further search for the lowest site, 1096 starts had the guest in a host atom's place, and that atom in a hole beside it.", "solution_energy_eV": {"r²SCAN": -2.12, "PBEsol": -1.79, "RPBE": -1.52}, "activation_energy_of_permeation_eV": {"PBEsol": 1.04, "RPBE": 1.3}, "activation_energy_of_diffusion_eV": {"r²SCAN": 2.87, "PBEsol": 2.83, "RPBE": 2.82}, "r²SCAN": {"lowest_site": {"neighbours_Å": "W 2.01, W 2.16", "charge_e": -0.76, "cell's_moment_μB": {"with_the_guest": 0.0, "glass_alone": 0.0}, "wavenumbers_per_cm": "292, 324, 511", "partial_volume_Å³": 9.1, "estimated_change_at_a_relaxed_volume_eV": -0.13, "host's_largest_move_Å": "C 2.88", "without_the_guest": "the glass relaxes to another state, at +0.26 eV on the searches' settings", "atoms_near": "W -1.38 -0.12 -1.46; W 1.12 1.54 -1.01; C -1.76 1.30 1.10; C 1.22 -0.17 2.18; W 0.01 1.55 2.14; C 0.44 -2.56 0.96; W 0.40 -2.62 -1.10; C -1.09 1.96 -1.82; C -1.57 -2.24 -0.94; W -2.12 -0.47 2.12; W 2.32 -1.79 1.30; W 2.75 1.05 1.39; W 1.07 -0.56 -3.11; W 2.99 -0.90 -1.16; W -1.43 3.02 0.01"}, "highest_saddle": {"neighbours_Å": "W 2.05, W 2.05, W 2.06", "charge_e": -0.82, "cell's_moment_μB": {"with_the_guest": 0.0, "glass_alone": 0.0}, "wavenumbers_per_cm": "178, 444, 620", "partial_volume_Å³": 11.8, "estimated_change_at_a_relaxed_volume_eV": -0.19, "host's_largest_move_Å": "W 0.42", "without_the_guest": "the glass relaxes back", "atoms_near": "W 0.95 -1.33 -1.24; W 1.02 1.51 0.94; W -1.93 -0.48 -0.54; C 1.60 1.54 -1.07; C -0.79 -2.32 -0.45; W -0.36 2.16 -1.71; W 0.06 -2.46 1.54; W -2.16 1.56 1.19; W 2.39 -0.58 1.79; C -0.96 2.99 0.21; C 2.90 -1.26 -0.15; W -0.28 -0.54 3.14"}, "total_energies_over_the_lowest_site's_on_the_searches'_settings_eV": {"an_even_sample_of_the_places": [["2 C, 4 W", 1.1], ["4 W", 2.24], ["4 W", 2.06], ["2 C, 4 W", 2.71], ["4 W", 1.97], ["4 W", 2.39], ["5 W", 2.52], ["4 W", 2.74], ["4 W", 3.27], ["1 C, 4 W", 3.81]], "one_period_of_the_chain": [{"from": "1 C, 5 W", "site_eV": 1.82, "jump_Å": 3.2, "through": "4 W", "converged_saddle_eV": 2.73}, {"from": "4 W", "site_eV": 1.54, "jump_Å": 0.3, "saddle": "none on the potential"}, {"from": "4 W", "site_eV": 1.28, "jump_Å": 1.8, "through": "1 C, 4 W", "top_eV": 2.51}, {"from": "3 W", "site_eV": 2.59, "jump_Å": 1.8, "through": "3 W", "rough_path's_top_eV": 2.81}, {"from": "2 C, 4 W", "site_eV": 2.5, "jump_Å": 1.4, "through": "4 W", "top_eV": 2.93}, {"from": "4 W", "site_eV": 2.07, "jump_Å": 2.1, "through": "1 C, 5 W", "top_eV": 2.6}, {"from": "4 W", "site_eV": 2.25, "jump_Å": 0.1, "through": "4 W", "top_eV": 2.24}, {"from": "5 W", "site_eV": 2.21, "jump_Å": 2.0, "through": "5 W", "rough_path's_top_eV": 2.8}, {"from": "5 W", "site_eV": 1.98, "jump_Å": 1.7, "through": "4 W", "top_eV": 2.69}, {"from": "5 W", "site_eV": 2.15, "jump_Å": 2.5, "through": "4 W", "top_eV": 2.41}, {"from": "1 C, 4 W", "site_eV": 2.11, "jump_Å": 2.5, "through": "2 C, 6 W", "top_eV": 2.86}, {"from": "1 C, 4 W", "site_eV": 1.84, "jump_Å": 1.8, "through": "2 C, 5 W", "top_eV": 2.74}, {"from": "1 C, 3 W", "site_eV": 2.32, "jump_Å": 1.6, "through": "1 C, 3 W", "top_eV": 2.4}, {"from": "4 W", "site_eV": 1.47, "jump_Å": 0.2, "through": "4 W", "top_eV": 1.61}, {"from": "4 W", "site_eV": 1.59, "jump_Å": 1.2, "through": "1 C, 3 W", "top_eV": 2.34}, {"from": "3 W", "site_eV": 1.08, "jump_Å": 2.8, "through": "1 C, 3 W", "rough_path's_top_eV": 3.05}, {"from": "1 C, 3 W", "site_eV": 1.79, "jump_Å": 0.7, "through": "3 W", "top_eV": 2.81}, {"from": "1 C, 4 W", "site_eV": 2.7, "jump_Å": 1.8, "through": "1 C, 5 W", "rough_path's_top_eV": 3.06}, {"from": "3 W", "site_eV": 1.56, "jump_Å": 0.2, "through": "3 W", "top_eV": 1.95}, {"from": "3 W", "site_eV": 1.99, "jump_Å": 0.1, "saddle": "none on the potential"}, {"from": "3 W", "site_eV": 2.1, "jump_Å": 1.6, "through": "4 W", "top_eV": 2.49}, {"from": "4 W", "site_eV": 1.39, "jump_Å": 0.2, "through": "4 W", "top_eV": 2.12}, {"from": "4 W", "site_eV": 2.15, "jump_Å": 2.6, "through": "2 C, 5 W", "top_eV": 2.52}, {"from": "2 C, 4 W", "site_eV": 1.1, "jump_Å": 3.3, "through": "1 C, 5 W", "rough_path's_top_eV": 3.05}, {"from": "4 W", "site_eV": 1.54, "jump_Å": 0.6, "saddle": "none on the potential"}, {"from": "4 W", "site_eV": 1.94, "jump_Å": 1.3, "through": "3 W", "top_eV": 2.59}, {"from": "3 W", "site_eV": 2.1, "jump_Å": 0.8, "through": "4 W", "top_eV": 2.76}, {"from": "4 W", "site_eV": 2.81, "jump_Å": 1.4, "through": "4 W", "top_eV": 2.8}, {"from": "1 C, 4 W", "site_eV": 1.89, "jump_Å": 0.4, "through": "2 C, 4 W", "top_eV": 2.33}, {"from": "1 C, 4 W", "site_eV": 2.53, "jump_Å": 0.2, "through": "2 C, 3 W", "top_eV": 2.68}, {"from": "2 C, 3 W", "site_eV": 2.7, "jump_Å": 2.6, "through": "1 C, 2 W", "converged_saddle_eV": 2.63}, {"from": "2 C, 4 W", "site_eV": 2.71, "jump_Å": 1.5, "through": "2 C, 3 W", "top_eV": 2.9}, {"from": "5 W", "site_eV": 2.72, "jump_Å": 0.1, "through": "5 W", "top_eV": 2.71}, {"from": "2 C, 5 W", "site_eV": 1.93, "jump_Å": 0.8, "through": "5 W", "top_eV": 1.87}, {"from": "3 W", "site_eV": 1.55, "jump_Å": 0.1, "saddle": "none on the potential"}, {"from": "3 W", "site_eV": 1.44, "jump_Å": 2.3, "through": "3 W", "top_eV": 2.41}, {"from": "2 W", "site_eV": 2.2, "jump_Å": 0.5, "saddle": "none on the potential"}, {"from": "3 W", "site_eV": 2.18, "jump_Å": 1.7, "through": "3 W", "top_eV": 2.62}, {"from": "4 W", "site_eV": 1.72, "jump_Å": 2.2, "through": "4 W", "top_eV": 1.8}, {"from": "1 C, 4 W", "site_eV": 1.0, "jump_Å": 1.1, "saddle": "none on the potential"}]}}}}, "doubts": ["Some of these results are doubtful; see the notes after them."], "notes_on_the_results": {"doubts": ["In cell 1, some or all of the glass's moves at the lowest site lead, without the guest, to a state 0.72 eV lower in r²SCAN. That energy counts from the lower glass, and the values that rest on it are unsure by as much.", "In cell 1, at the lowest site one of the host's W atoms has moved 1.5 Å, to another place. The search can miss lower sites of that sort, and the way to this one wasn't calculated.", "In cell 1, a site of the chain moved over 1 Å from all its sites when DFT relaxed it, so the chain may not join there as it does on the potential.", "In cell 2, at the lowest site one of the host's C atoms has moved 2.2 Å, to another place. The search can miss lower sites of that sort, and the way to this one wasn't calculated.", "In cell 3, at the lowest site one of the host's C atoms has moved 2.9 Å, to another place. The search can miss lower sites of that sort, and the way to this one wasn't calculated."]}, "run_times": ["r²SCAN relaxation of the glass alone, in VASP, 3 runs (108 atoms): 370 to 454 s each on 16 vCPUs (AMD EPYC, Intel Xeon).", "a map of the guest's sites and hops on the learned potential PET-MAD-S 1.6, 3 runs (109 atoms): 3,266 to 8,512 s each on 32 vCPUs (AMD EPYC, Intel Xeon).", "r²SCAN single points, relaxations and vibrations at the guest's sites, in VASP, 7 runs (109 atoms): 498 to 3,628 s each on 32 vCPUs (AMD EPYC, Intel Xeon).", "final r²SCAN single point without spin, in VASP, 12 runs (108 to 109 atoms): 919 to 1,383 s each on 32 vCPUs (AMD EPYC, Intel Xeon).", "final r²SCAN single point with spin, in VASP, 3 runs (108 atoms): 1,784 to 2,556 s each on 32 vCPUs (AMD EPYC).", "r²SCAN single points with and without spin, in VASP, 9 runs (108 to 109 atoms): 332 to 659 s each on 16 vCPUs (AMD EPYC, Intel Xeon).", "final PBEsol single point without spin, in VASP, 12 runs (108 to 109 atoms): 358 to 1,262 s each on 32 vCPUs (AMD EPYC, Intel Xeon).", "final RPBE single point without spin, in VASP, 12 runs (108 to 109 atoms): 545 to 1,069 s each on 32 vCPUs (AMD EPYC, Intel Xeon).", "r²SCAN relaxation of the glass with its guest taken out, in VASP, 19 runs (108 atoms): 416 to 1,250 s each on 16 vCPUs (AMD EPYC, Intel Xeon).", "r²SCAN single points, saddles and vibrations along the guest's chains of hops, in VASP, 3 runs (109 atoms): 5,444 to 18,406 s each on 32 vCPUs (AMD EPYC, Intel Xeon).", "the guest in the host's atoms' places, on the learned potential PET-MAD-S 1.6, 3 runs (109 atoms): 1,137 to 1,563 s each on 32 vCPUs (Intel Xeon).", "r²SCAN single points of the guest's gas or crystal, in VASP (2 atoms): 250 s on 16 vCPUs (Intel Xeon).", "PBEsol single points of the guest's gas or crystal, in VASP (2 atoms): 228 s on 16 vCPUs (AMD EPYC).", "RPBE single points of the guest's gas or crystal, in VASP (2 atoms): 241 s on 16 vCPUs (AMD EPYC)."]}